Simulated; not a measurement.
{"formula": "SmDyCF2", "space_group": "P3m1", "property": "refractive index and optical absorption", "method": {"name": "r²SCAN by independent particles, moved to HSE06's gap, without excitons, local fields, phonons or spin–orbit coupling", "program": "our DFT code", "known_error": "We have no test with 4f electrons held in the core, and in our tests on 54 other crystals with direct gaps over 1.2 eV, it missed the refractive index measured below the gap by 3% on average."}, "notes": ["The 4f electrons of Sm and Dy are held in the core, so every transition from or to them is missing, and the real crystal can absorb light below these onsets.", "The onsets share the error of HSE06's gap. In our tests on six semiconductors with 4f electrons in the core, HSE06's gap was narrower than the measured one, mostly an edge of absorption, by 0.35 eV on average and by up to 0.6.", "The remaining notes are on the crystal's structure and ground state.", "Sm and Dy are calculated as trivalent, with their 4f electrons held in the core, so those moments and levels are left out. Their PAW files are pslibrary's, regenerated with an added f projector that was set by agreement with VASP.", "Sm's empty 4f level may really lie below the conduction band, and narrow the gap. Sm is really divalent in salts such as its diiodide, but is held trivalent here. So this crystal may really lie above a mixture that holds Sm²⁺.", "The gap in r²SCAN is typically 20 to 30% too narrow, by our tests."], "structure": {"cell": {"a": 3.716, "c": 6.377}, "sites": [["Sm", "1a", 0, 0, 0], ["Dy", "1b", "1/3", "2/3", 0.4322], ["C", "1c", "2/3", "1/3", 0.2176], ["F", "1a", 0, 0, 0.5913], ["F", "1b", "1/3", "2/3", 0.8136]], "relaxed_in": "r²SCAN", "starting_structure": "a calculated one from the Open Quantum Materials Database"}, "values": {"refractive_index_at_long_wavelengths": 2.54, "electronic_permittivity": 6.45, "refractive_index_at_589_nm": 3.16, "refractive_index_at_589_nm_by_polarisation": {"across c": 3.38, "along c": 2.71}, "birefringence_at_long_wavelengths": 0.265, "birefringence_at_589_nm": 0.666, "abbe_number": null, "onset_of_direct_absorption_at_1_per_μm_eV": 1.92, "onset_above_band_gap_eV": 0.12, "onset_of_direct_absorption_at_10_per_μm_eV": 2.08, "direct_absorption_at_589_nm_per_μm": 11, "efficiency_of_an_ideal_solar_cell_0.5_μm_thick_by_direct_absorption_percent": 22.5}, "ground_state": {"method": "r²SCAN", "program": "our DFT code", "energy_above_hull_meV_per_atom": 4, "magnetic_order_without_4f_moments": "none"}, "notes_on_the_results": {"notes": ["Every transition is moved up by 0.53 eV, which makes the least direct gap 1.92 eV, as in HSE06. The band gap in HSE06 is 1.80 eV, and without phonons nothing is absorbed between the two.", "The transition across r²SCAN's least direct gap, at M, is allowed: its Kane energy 2|p|²/m is 1.03 eV, as a mean over polarisations (1.5 across c and 0.00 along c).", "Some polarisation reaches 1 per μm at 1.92 eV, and at 2.13 eV all of them do, a spread of 0.20 eV. By axis, it is first reached at 1.92 eV across c and 2.13 eV along c.", "Up to 9 eV, the mean ε₂, smoothed by 0.1 eV, has 5 peaks, of which the lowest in energy and the most prominent are 5.2 at 2.5 eV, 5.6 at 3.8 eV, 4.0 at 5.2 eV and 7.5 at 7.6 eV.", "Light of 589 nm lies above the direct gap, so the index there is the real part of a complex one, which we haven't tested and which can change fast with the wavelength. The mean index doesn't rise from 656 nm to 486, where it is 3.16 and 2.80, so it has no Abbe number.", "Sunlight (AM1.5G) offers 19.6 mA/cm² above the band gap of 1.80 eV, of which a film 500 nm thick on a mirror, with no reflection at its front, absorbs 16.4 by direct transitions. With only the radiative loss of a perfect absorber with that gap, a film's efficiency would be 22.5%."]}, "run_times": {"this_property": ["Our DFT code, HSE06 single point with band energies (5 atoms, 243 k-points, bands at 6 k-points): 99 s on 16 vCPUs (Intel Xeon).", "Our DFT code, r²SCAN single point with independent-particle optics (5 atoms, 243 k-points, 47 bands, k·p interpolation between the k-points): 29 s on 4 vCPUs (Intel Xeon).", "Our DFT code, r²SCAN single point with independent-particle optics (5 atoms, 243 k-points, 1 k-point for the optics, 18 empty bands): 16 s on 4 vCPUs (Intel Xeon).", "Together these used 29 vCPU-minutes."]}}